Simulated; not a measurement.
{"formula": "BeB2C2", "space_group": "Pmmn", "property": "band gap under pressure", "method": {"name": "r²SCAN, from cells of slightly less and more volume with the shape and atoms relaxed, at 0 K", "program": "dft", "known_error": "In our tests of r²SCAN on nine mostly stiff crystals without moments, the gap's dE/d ln V was on average 1.0 eV from the measured one and its dE/dP 7 meV per GPa, though a soft crystal's error per GPa can be many times that."}, "caution": "The crystal's structure or ground state is in some doubt; see the notes after the results.", "structure": {"origin_choice": 2, "cell": {"a": 5.414, "b": 6.134, "c": 4.684}, "sites": [["Be", "4e", 0.25, 0.0465, 0.182], ["B", "2a", 0.25, 0.25, 0.5204], ["B", "2b", 0.25, 0.75, 0.5021], ["B", "4f", 0.5017, 0.25, 0.007], ["C", "2a", 0.25, 0.25, 0.8547], ["C", "2b", 0.25, 0.75, 0.1671], ["C", "4f", 0.0071, 0.25, 0.3384]], "relaxed_in": "r²SCAN", "starting_structure": "a calculated one from the Materials Project"}, "values": {"gap_slope_with_pressure_meV_per_GPa": -16.8, "gap_slope_with_log_volume_eV": 2.91, "least_direct_gap_slope_with_log_volume_eV": 2.92, "hydrostatic_bulk_modulus_GPa": 173}, "ground_state": {"method": "r²SCAN", "program": "dft", "energy_above_hull_meV_per_atom": 12, "band_gap_eV": 0.42, "magnetic_order": "none"}, "notes_on_the_results": {"notes": ["With 2% less and more volume (steps of 0.02 in ln V), and the shape and atoms relaxed, the pressure changes by +3.58 and −3.32 GPa, which is a bulk modulus of 173 GPa. Each 1% of volume changes a by 0.19%, b by 0.62% and c by 0.19%.", "The r²SCAN gap changes by −58 meV when squeezed and by +58 meV when stretched, so dE/d ln V is 2.91 eV and dE/dP is −16.8 meV per GPa.", "The least direct gap changes by −59 meV when squeezed and by +57 meV when stretched, so its dE/d ln V is 2.92 eV and its dE/dP is −16.9 meV per GPa.", "The remaining notes are on the crystal's structure and ground state.", "In r²SCAN, a gap as narrow as this crystal's is often half the real one, or less."]}, "run_times": {"this_property": ["r²SCAN relaxation in a fixed cell, 6 runs (20 atoms, 240 k-points): from 7 s (2 steps) to 10 s (3 steps) on 16 vCPUs (AMD EPYC), summing to 54 s.", "r²SCAN single point with band energies, 3 runs (20 atoms, 160 k-points, bands at 62 k-points): 7 s each on 16 vCPUs (AMD EPYC), summing to 21 s.", "Together these used 20 vCPU-minutes."]}}